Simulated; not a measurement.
{"formula": "AuSnNb2S4", "space_group": "P-3m1", "property": "orbital make-up of the electronic states", "method": {"name": "r²SCAN, with Löwdin's projections of the states", "program": "our DFT code", "known_error": "In our tests on 61 crystals, our DFT code and VASP agreed within 0.05 eV on a centre and 1 point on a share nine times in ten, but another choice of orbitals often changes a share by 10 to 60% of itself, and typically moves a centre by 0.1 eV, or by 0.3 for an early metal's d and 0.7 for a metal's p."}, "notes": ["Our DFT code projects the states on free atoms' orbitals, made orthogonal by Löwdin's method, and our own script averages over energy, so counts and shares are approximate.", "A shell's centre is the mean energy of the middle 80% of its filled states, over all its element's atoms, and its marks are the means around their 10% and 90% points. Its count includes its share of the bonds, so a formally empty shell has one too.", "Energies are from the Fermi level, and states are counted down to −12 eV, or −17 for Sn 5s, Sn 5p, Nb 4d and S 3p. A shell may have gaps between its marks, so its centre is a mean and needn't be a level. Weight in a distant band can pull a mark far out, and the centre too.", "Densities of states are of both spins, and are converged to about 5%, except beside narrow peaks and in dips. Those at the Fermi level are averaged over about 0.1 eV, so beside a steep edge they take in its tail.", "The rest of the states lies in shells that aren't named, such as most elements' outer s, or in no orbital, as between the atoms. Most metals' empty p shells aren't projected on, so their neighbours' counts and shares take in part of that weight.", "These states are calculated without spin–orbit coupling, which would split Au 5d and Sn 5p."], "values": {"filled_shells": {"Au 5d": {"electrons_per_atom": 9.6, "centre_eV": -3.95, "lower_mark_eV": -5.9, "upper_mark_eV": -2.4}, "Sn 5s": {"electrons_per_atom": 1.7, "centre_eV": -6.59, "lower_mark_eV": -9.4, "upper_mark_eV": -1.6}, "Sn 5p": {"electrons_per_atom": 2.1, "centre_eV": -3.55, "lower_mark_eV": null, "upper_mark_eV": -0.7}, "Nb 4d": {"electrons_per_atom": 4.2, "centre_eV": -3.14, "lower_mark_eV": null, "upper_mark_eV": -0.5}, "S 3p": {"electrons_per_atom": 4.4, "centre_eV": -4.18, "lower_mark_eV": -6.6, "upper_mark_eV": -2.2}}, "states_at_the_fermi_level_per_eV_per_atom": 0.22, "mean_states_per_eV_per_atom_in_ranges_from_the_fermi_level": {"−1.5 to 0 eV": 0.39, "−0.3 to 0 eV": 0.25, "0 to 0.3 eV": 0.14, "0 to 1.5 eV": 0.19}, "shares_at_the_fermi_level_percent": {"Nb 4d": 59, "S 3p": 15, "Sn 5p": 15, "Sn 5s": 5, "Au 5d": 1, "the rest": 4}, "states_at_the_fermi_level_per_eV_per_atom_of_its_element": {"Au 5d": 0.011, "Sn 5s": 0.089, "Sn 5p": 0.27, "Nb 4d": 0.52, "S 3p": 0.068}}, "structure": {"cell": {"a": 3.351, "c": 16.434}, "sites": [["Au", "1a", 0, 0, 0], ["Sn", "1b", 0, 0, 0.5], ["Nb", "2d", "1/3", "2/3", 0.2348], ["S", "2c", 0, 0, 0.1411], ["S", "2c", 0, 0, 0.3287]], "relaxed_in": "r²SCAN", "starting_structure": "a calculated one from the Open Quantum Materials Database"}, "ground_state": {"method": "r²SCAN", "program": "our DFT code", "energy_above_hull_meV_per_atom": 25, "magnetic_order": "none"}, "notes_on_the_results": {"notes": ["Part of Sn 5p lies far down, among the s bands, which pull its lower mark down to −9.2 eV, so that isn't given as a value.", "Part of Nb 4d lies far down, among the s bands, which pull its lower mark down to −9.3 eV, so that isn't given as a value.", "Within 1.5 eV of the Fermi level the density of states, per eV and atom and averaged over about 0.1 eV, is highest (0.72) at −0.80 eV. It stays above half of that from −1.03 to −0.28 eV. Within 1.5 eV of the Fermi level it is lowest (0.077) at +0.40 eV."]}, "run_times": {"this_property": ["Our DFT code, r²SCAN single point with density of states (8 atoms, 432 k-points, 2,116-point k-mesh for the density of states): 12 s on 16 vCPUs (AMD EPYC)."]}}